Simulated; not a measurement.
{"formula": "Ca3Cu2O4Cl2", "space_group": "I4/mmm", "property": "band gap and magnetic moments under pressure", "method": {"name": "r²SCAN, from cells of slightly less and more volume with the shape and atoms relaxed, at 0 K", "program": "dft", "known_error": "In our tests of r²SCAN on nine mostly stiff crystals without moments, the gap's dE/d ln V was on average 1.0 eV from the measured one and its dE/dP 7 meV per GPa, though a soft crystal's error per GPa can be many times that, and those tests say nothing of a magnet's slopes."}, "notes": ["The remaining notes are on the crystal's structure and ground state.", "r²SCAN can choose the wrong magnetic order, or give one to a crystal that really has none."], "caution": "Some of these results are doubtful; see the notes after them.", "structure": {"cell": {"a": 3.841, "c": 21.506}, "sites": [["Ca", "2a", 0, 0, 0], ["Ca", "4e", 0, 0, 0.1457], ["Cu", "4e", 0, 0, 0.4293], ["O", "8g", 0, 0.5, 0.074], ["Cl", "4e", 0, 0, 0.2997]], "relaxed_in": "r²SCAN", "starting_structure": "a calculated one from the Materials Project"}, "values": {"gap_slope_with_pressure_meV_per_GPa": -2.3, "gap_slope_with_log_volume_eV": 0.11, "least_direct_gap_slope_with_log_volume_eV": 0.19, "log_moment_slope_with_log_volume": 0.12, "hydrostatic_bulk_modulus_GPa": 48.5}, "ground_state": {"method": "r²SCAN", "program": "dft", "energy_above_hull_meV_per_atom": 0, "band_gap_eV": 0.5, "magnetic_order": "antiferromagnetic"}, "notes_on_the_results": {"notes": ["With 2% less and more volume (steps of 0.02 in ln V), and the shape and atoms relaxed, in the same magnetic order, the pressure changes by +1.19 and −0.75 GPa, which is a bulk modulus of 48.5 GPa. Each 1% of volume changes a by 0.06% and c by 0.87%.", "The r²SCAN gap changes by −1 meV when squeezed and by +3 meV when stretched, so dE/d ln V is 0.11 eV and dE/dP is −2.3 meV per GPa. The two sides differ, so that slope is rough.", "The least direct gap changes by −4 meV when squeezed and by +4 meV when stretched, so its dE/d ln V is 0.19 eV and its dE/dP is −3.9 meV per GPa.", "The integral of the spin density's size, which is 0.12 μB per atom, changes by −0.26% when squeezed and by +0.23% when stretched, so d ln m/d ln V is 0.12.", "A slope of under 1 eV in the volume is within the method's error, so even its sign is unsure.", "The remaining notes are on the crystal's structure and ground state.", "Without a U, the gap in r²SCAN of a compound with moments on an open d shell can be several times too narrow."]}, "run_times": {"this_property": ["r²SCAN relaxation in a fixed cell, 8 runs (22 atoms, 128 k-points, spin-polarised): from 26 s to 2.6 min (both of those: 4 steps) on 16 vCPUs (AMD EPYC), summing to 6.2 min.", "r²SCAN single point with band energies, 3 runs (22 atoms, 128 k-points, bands at 28 k-points, spin-polarised): 19 to 22 s each on 16 vCPUs (AMD EPYC), summing to 62 s.", "Together these used 1.9 vCPU-hours."]}}